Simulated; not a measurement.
{"formula": "Mg2IrAu", "space_group": "P4/mmm", "property": "orbital make-up of the electronic states", "method": {"name": "r²SCAN, with Löwdin's projections of the states", "program": "our DFT code", "known_error": "In our tests on 61 crystals, our DFT code and VASP agreed within 0.05 eV on a centre and 1 point on a share nine times in ten, but another choice of orbitals often changes a share by 10 to 60% of itself, and typically moves a centre by 0.1 eV, or by 0.3 for an early metal's d and 0.7 for a metal's p."}, "notes": ["Our DFT code projects the states on free atoms' orbitals, made orthogonal by Löwdin's method, and our own script averages over energy, so counts and shares are approximate.", "A shell's centre is the mean energy of the middle 80% of its filled states, over all its element's atoms, and its marks are the means around their 10% and 90% points. Its count includes its share of the bonds, so a formally empty shell has one too.", "Energies are from the Fermi level, and states are counted down to −12 eV. A shell may have gaps between its marks, so its centre is a mean and needn't be a level. Weight in a distant band can pull a mark far out, and the centre too.", "Densities of states are of both spins, and are converged to about 5%, except beside narrow peaks and in dips. Those at the Fermi level are averaged over about 0.1 eV, so beside a steep edge they take in its tail.", "These states are calculated without spin–orbit coupling, which would split Au 5d and Ir 5d."], "caution": "Some of these results are doubtful; see the notes after them.", "structure": {"cell": {"a": 3.234, "c": 6.068}, "sites": [["Mg", "2g", 0, 0, 0.2337], ["Ir", "1c", 0.5, 0.5, 0], ["Au", "1d", 0.5, 0.5, 0.5]], "relaxed_in": "r²SCAN", "starting_structure": "a calculated one from the Alexandria database"}, "values": {"filled_shells": {"Ir 5d": {"electrons_per_atom": 8.6, "centre_eV": -2.28, "lower_mark_eV": -4.1, "upper_mark_eV": -1.1}, "Au 5d": {"electrons_per_atom": 9.8, "centre_eV": -5.2, "lower_mark_eV": -6.1, "upper_mark_eV": -3.7}}, "states_at_the_fermi_level_per_eV_per_atom": 0.21, "mean_states_per_eV_per_atom_in_ranges_from_the_fermi_level": {"−1.5 to 0 eV": 0.52, "−0.3 to 0 eV": 0.22, "0 to 0.3 eV": 0.21, "0 to 1.5 eV": 0.3}, "shares_at_the_fermi_level_percent": {"Ir 5d": 27, "Au 5d": 4, "the rest": 69}, "states_at_the_fermi_level_per_eV_per_atom_of_its_element": {"Ir 5d": 0.22, "Au 5d": 0.034}}, "ground_state": {"method": "r²SCAN", "program": "our DFT code", "energy_above_hull_meV_per_atom": 0, "magnetic_order": "none"}, "notes_on_the_results": {"notes": ["Within 1.5 eV of the Fermi level the density of states, per eV and atom and averaged over about 0.1 eV, is highest (1.19) at the lower end of that range. Within 1.5 eV of the Fermi level it is lowest (0.21) at +0.10 eV.", "The rest of the states lies in shells that aren't named, such as most elements' outer s, or in no orbital, as between the atoms. At the Fermi level it is so large that the named shells are a poor description. Most metals' empty p shells aren't projected on, so their neighbours' counts and shares take in part of that weight.", "The remaining notes are on the crystal's structure and ground state.", "Learned potentials relaxed some other structures of this formula and put them higher, and DFT didn't calculate them, so one may still be lower."]}, "run_times": {"this_property": ["Our DFT code, r²SCAN single point with density of states (4 atoms, 726 k-points, 4,400-point k-mesh for the density of states): 21 s on 4 vCPUs (AMD EPYC)."]}}